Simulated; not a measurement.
{"formula": "AgInW2O8", "space_group": "P2/c", "property": "band gap", "method": {"name": "HSE06, without phonons or spin–orbit coupling, but for the values that name the coupling", "program": "dft", "known_error": "In our tests on 25 oxides of early transition metals to which it gave 2 to 4 eV, HSE06 missed the measured gap, mostly an edge of absorption, by 0.4 eV on average, and was usually too wide."}, "notes": ["HSE06's band edges were sought on its k-mesh, at points where the ground state's bands lie at or near their edges, and where its own levels pointed to a narrower gap. So a place that symmetry doesn't fix is usually taken from those bands, and is only rough.", "The change that spin–orbit coupling makes to the gap is from HSE06 made self-consistent with it.", "Coordinates of k are in the reciprocal axes of the conventional cell."], "structure": {"cell": {"a": 10.271, "b": 5.84, "c": 5.039, "beta": 90.84}, "sites": [["Ag", "2e", 0, 0.186, 0.25], ["In", "2f", 0.5, 0.1858, 0.25], ["W", "4g", 0.2597, 0.3223, 0.7549], ["O", "4g", 0.1476, 0.1319, 0.6197], ["O", "4g", 0.1714, 0.4051, 0.0622], ["O", "4g", 0.369, 0.3961, 0.4514], ["O", "4g", 0.3847, 0.1234, 0.8963]], "relaxed_in": "r²SCAN", "starting_structure": "a calculated one from the Materials Project"}, "values": {"band_gap_eV": 3.53, "gap_type": "indirect", "valence_top_at": "near k = (0.31, 0.01, 0.43)", "conduction_bottom_at": "near k = (0.15, 0.5, −0.25)", "least_direct_gap_eV": 3.62, "least_direct_gap_at": "near k = (0.14, 0.5, −0.29)", "band_gap_with_spin_orbit_eV": 3.46, "least_direct_gap_with_spin_orbit_eV": 3.54}, "measured": ["Measured on InAg(WO4)2 (P2/c): band gap 3.12 eV (nanostructure, UV-vis diffuse reflectance)."], "ground_state": {"method": "r²SCAN", "program": "dft", "energy_above_hull_meV_per_atom": 0, "band_gap_eV": 2.41, "band_gap_with_spin_orbit_eV": 2.33, "magnetic_order": "none"}, "run_times": {"this_property": ["HSE06 single point with band energies, 2 runs (24 atoms): 27 s (18 k-points, bands at 3 k-points) and 40 s (36 k-points, bands at 6 k-points) on 16 vCPUs (AMD EPYC).", "HSE06+SOC single point with band energies (24 atoms, 18 k-points, bands at 3 k-points): 1.9 min on 32 vCPUs (AMD EPYC).", "Together these used 79 vCPU-minutes."]}}